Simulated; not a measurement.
{"material": "amorphous Hf₉₄Mg₆ oxide", "nominal_atomic_percent": {"Hf": 31.97, "Mg": 2.04, "O": 65.99}, "how_its_cells_were_made": "The learned potential PET-MAD-S 1.6 cooled 6 melts of about 100 atoms (starting temperature 4200 to 4500 K) at 93 to 300 K/ps, with its pressure corrected to DFT's, to 45% of their starting temperature, and then to 300 K in a few ps. VASP, in r²SCAN+rVV10 without spin, then relaxed each glass's atoms and volume at 0 K. Springs kept the hot anions from pairing. So fast a quench leaves more disorder than a real glass has, and the composition may really crystallise or unmix.", "cell": "Number 2 of 6. One cell's values scatter about the glass's.", "atoms_in_the_cell": {"Hf": 32, "Mg": 2, "O": 66}, "structure": {"method": "A learned potential's quench, last relaxed in r²SCAN+rVV10 by our DFT code.", "cubic_cell_side_angstrom": 10.648, "positions_angstrom": {"Hf": [[8.6, 0.88, 1.44], [4.91, 7.9, 8.02], [6.0, 5.66, 0.6], [0.35, 5.88, 3.81], [1.56, 5.98, 6.67], [3.62, 5.85, 3.41], [3.12, 1.04, 0.02], [3.02, 1.97, 3.57], [6.03, 9.78, 0.44], [2.36, 2.1, 7.38], [8.32, 7.44, 1.89], [3.82, 4.74, 8.56], [0.52, 8.82, 1.3], [0.27, 0.79, 9.73], [7.89, 1.34, 6.99], [9.9, 3.72, 7.06], [1.25, 10.29, 4.94], [8.12, 10.05, 4.24], [8.36, 9.08, 9.15], [3.09, 7.27, 0.19], [5.2, 0.24, 5.55], [9.95, 8.45, 6.61], [6.12, 7.6, 4.97], [7.21, 5.27, 7.74], [8.55, 3.8, 10.62], [10.28, 6.44, 9.42], [1.68, 3.96, 0.91], [7.56, 4.54, 3.3], [5.59, 2.38, 1.67], [5.06, 3.65, 5.33], [3.44, 9.28, 2.78], [10.43, 2.63, 4.12]], "Mg": [[5.62, 2.31, 8.93], [1.71, 9.14, 8.52]], "O": [[8.04, 8.38, 5.38], [9.95, 9.99, 5.18], [3.42, 6.43, 7.43], [7.81, 2.86, 1.76], [9.31, 7.94, 0.11], [6.27, 3.68, 10.41], [6.57, 0.55, 1.89], [5.95, 1.11, 7.41], [3.5, 0.61, 2.03], [6.6, 7.68, 0.86], [2.54, 4.12, 7.11], [3.62, 2.93, 1.26], [0.77, 7.39, 7.94], [9.31, 1.14, 3.34], [7.35, 6.57, 3.56], [5.77, 4.37, 2.33], [1.4, 9.26, 6.52], [3.35, 10.54, 4.5], [7.14, 0.86, 5.21], [3.91, 1.92, 5.97], [10.27, 10.58, 0.9], [2.68, 5.2, 10.19], [10.4, 9.7, 8.83], [1.76, 5.26, 2.44], [8.56, 5.08, 6.44], [0.31, 5.02, 8.14], [3.4, 3.89, 4.12], [5.17, 0.98, 10.44], [1.46, 2.18, 10.62], [1.09, 7.39, 10.52], [4.36, 7.76, 3.77], [10.54, 6.93, 5.51], [8.4, 9.4, 2.36], [5.12, 5.63, 4.85], [2.17, 6.35, 4.73], [5.51, 4.07, 7.42], [5.22, 6.15, 9.4], [4.97, 9.08, 6.42], [9.35, 2.21, 5.82], [7.86, 10.48, 10.45], [0.38, 2.14, 7.98], [1.42, 1.65, 5.14], [4.28, 6.16, 1.44], [8.27, 5.45, 9.44], [9.61, 4.36, 3.36], [1.34, 9.68, 3.06], [3.39, 8.4, 9.19], [8.88, 7.43, 8.09], [1.25, 2.64, 2.68], [6.95, 3.57, 4.87], [4.3, 8.97, 0.96], [5.1, 2.04, 3.69], [8.14, 3.07, 8.21], [0.44, 4.31, 5.44], [2.31, 7.81, 1.97], [7.97, 5.43, 1.32], [6.07, 9.54, 4.12], [9.35, 1.98, 10.44], [1.84, 10.06, 0.14], [6.27, 8.92, 9.17], [6.29, 6.84, 6.91], [8.41, 10.17, 7.45], [3.64, 2.69, 8.94], [2.3, 0.51, 8.65], [10.45, 4.64, 0.18], [10.26, 7.28, 2.57]]}}, "density": {"method": "The volume that VASP's r²SCAN+rVV10 gave after the learned potential's quench.", "known_error": "It was 4% from the measured density (root mean square) in 45 oxide glasses and dense films.", "g_per_cm3": 9.38}, "thermal_conductivity": {"method": "Calculated by the harmonic theory of Allen and Feldman, in r²SCAN+rVV10 without spin, by our plane-wave PAW DFT code. That relaxed the cell's atoms again at its volume, to 0.003 eV/Å, and found its force constants by perturbation theory, at 500 eV and Γ. They were interpolated to 4×4×4 wavevectors, with the long-ranged forces of the Born charges. A mode's diffusivity sums its couplings to the others by the heat flux, and we gave that sum's delta function a Gaussian's standard deviation of 1.1 meV, which is four spacings of the lower half of the modes. The modes have Bose–Einstein statistics, and the structure is frozen at every temperature. Anharmonicity, the long free paths of sound waves, any electrons' heat and a film's interfaces are left out.", "known_error": "It usually reads low, and it failed its check on films. For about 55 bulk oxide glasses at room temperature, it gave a median 0.8 of the measured value, and 0.65 to 1.1 for eight in ten. About a quarter of those were measured as diffusivities, which we multiplied by our own heat capacities. For 19 oxide and nitride films the median was 0.8 too, but that range was 0.5 to 1.6, and it predicted the changes between one laboratory's films no better than assuming none. In–Zn and In–Ga–Zn oxides read 0.45 to 0.75, and no oxide of Hf or Zr could be checked. Other temperatures are nearly unchecked, and the cold values can be much lower still, as Si₃N₄'s was at 100 K.", "at_300_k_w_per_m_k": 0.862, "along_x_y_and_z_at_300_k_w_per_m_k": [0.882, 0.864, 0.84], "by_temperature_w_per_m_k": {"100 K": 0.427, "150 K": 0.589, "200 K": 0.71, "250 K": 0.799, "300 K": 0.862, "400 K": 0.941, "500 K": 0.985, "600 K": 1.01}}, "dielectric_response": {"method": "Perturbation theory in r²SCAN+rVV10 by our DFT code, on a shifted 2×2×2 mesh, with the ions' part from the harmonic modes at Γ. One soft mode can dominate that part in a cell.", "known_error": "These weren't themselves checked against measurements. In 356 oxide cells both constants were a median 2% above those of a method in VASP, whose static constant erred by about 25% against measured oxides. That one was 1.6 to 1.8 times too high for five of nine films with much La or Zr, and only 0.4 to 0.6 of the four highest measured constants, those of Nb₂O₅, SrTa₂O₆, LaLuO₃ and a bismuth borate.", "electronic_dielectric_constant": 4.38, "static_dielectric_constant": 20.7, "mean_born_charges_e": {"Hf": 5.0, "Mg": 2.28, "O": -2.49}}, "notes_on_the_results": {"remarks": ["1 of the 6 melts showed Bragg peaks at first, and ended amorphous only when cooled again, faster."]}, "run_times": ["r²SCAN+rVV10 relaxation, perturbation theory with a field and Allen–Feldman sums in our DFT code (100 atoms): 719 s on 16 vCPUs (AMD EPYC)."]}